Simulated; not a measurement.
{"formula": "Cr2Rh6Pt", "space_group": "C2/m", "property": "altermagnetism and spin splitting", "method": {"name": "r²SCAN", "program": "dft", "known_error": "Its classing of a given order agreed with a second analysis for all 137 antiferromagnets in our tests, so it is as sure as the calculated order and structure."}, "notes": ["The values leave out spin–orbit coupling.", "The remaining notes are on the crystal's structure and ground state.", "r²SCAN puts the magnetic metals Cr, Fe and Co too low in energy beside many of their compounds, so one that has been made can seem unstable, most of all where that element is among its competing phases.", "r²SCAN can give a metal moments that are too large, or that the real one lacks, and can choose the wrong order."], "values": {"is_altermagnet": false, "largest_spin_moment_within_a_sphere_μB": 2.74}, "structure": {"cell": {"a": 8.507, "b": 3.814, "c": 8.068, "beta": 108.6}, "sites": [["Cr", "4i", 0.3328, 0, 0.7771], ["Rh", "4i", 0.0022, 0, 0.6662], ["Rh", "4i", 0.3324, 0, 0.4477], ["Rh", "4i", 0.3357, 0, 0.1136], ["Pt", "2a", 0, 0, 0]], "relaxed_in": "r²SCAN", "starting_structure": "a calculated one from the Alexandria database"}, "ground_state": {"method": "r²SCAN", "program": "dft", "energy_above_hull_meV_per_atom": 46, "magnetic_order": "antiferromagnetic"}, "notes_on_the_results": {"notes": ["In the calculated order, spins are parallel out to 3.81 Å, and opposed in all of the Cr–Cr pairs at 4.66 Å and in none at 5.39 Å. The real crystal's pattern can be another.", "It isn't an altermagnet, since a translation takes one spin's atoms to the other's, which makes the two spins' bands the same at every k-point. None of the orders that were searched is one."]}}